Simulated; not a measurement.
{"subject": "Diffusion of one Co adatom on Cu(100) with Mn in a quarter of its top layer", "series": ["Adatoms on Cu(100) with Mn in a quarter of its top layer, in which the adatom changes", "Co adatoms on Cu(100), with a solute in a quarter of its top layer, in which the solute changes"], "substrate": "The cell has Cu₇₆Mn₄ and one adatom, in 10.08 × 10.08 Å at 90°, and is 22.6 Å high. It was cut from the fcc crystal (a = 3.564 Å in PBEsol), with close-packed rows along x, and its lowest 32 atoms are held. The added element's arrangement is a chosen model, p(2×2), and wasn't compared with others, such as mixed, clustered or misfitted ones. In PBEsol the slab's moments of over 0.3 μB are of both signs. The clean slab was relaxed in each semilocal method, also from one random shake, which found nothing lower by over 0.02 eV. No other reconstruction was tried, whatever the real face does.", "method": {"PBEsol": "Plane-wave PAW in the DFT code, with a cutoff of 420 eV (the middle of a smooth one), 3 × 3 k-points centred on Γ, Gaussian smearing of 0.15 eV extrapolated to zero, and a dipole correction. Spin is collinear, with a free moment. Each site and saddle is converged to 0.03 eV/Å on DFT's own forces, and each saddle's DFT curvature along its path is negative or nearly zero, unless a doubt says otherwise. Forces had an SCF tolerance of 1e-6 eV an atom, which is looser than the default. Each energy had the default, and the program's search for lower electronic states. In a magnetic slab that search keeps the order of the slab's moments.", "r²SCAN+rVV10": "Converged in the same way at its own lattice constant (-0.1%), with a cutoff of 510 eV. PBEsol's points didn't give its barriers, so it had a search of its own, from those paths.", "RPBE": "Converged in the same way at its own lattice constant (+3.1%), with a cutoff of 420 eV. PBEsol's points didn't give its barriers, so it had a search of its own, from those paths.", "search": "The learned potential PET-OMat-S v1.0.0, corrected to this case's 45 PBEsol points, proposed the structures. From 15 unlike places it found 2 sites and traced 2 paths between sites, and 6 exchanges with one surface atom, of which DFT followed the lowest if it came within about 0.6 eV of the hops. Every energy here is DFT's, but which sites a saddle joins, and the stability of each point in other directions, rest on that corrected potential.", "left_out": "The energies have no zero-point or thermal part, and no spin–orbit coupling. The cell is neutral, and the surface has no defects but those named."}, "known_errors": ["No measurement on a strained, capped, alloyed or partly covered metal was compared. Against 87 measured barriers on flat faces, mostly of metals, r²SCAN+rVV10's median error is 26% (0.08 eV), more often too high than too low, which misses our mark of 20%. Between cases that share an adatom or a substrate and differ by over 0.1 eV, it has the right order in 169 of 186 pairs, with a mean error of 47% of the mean difference. The measurements have errors too, and those of different laboratories sometimes differ severalfold. On the 67 that all three have, the median errors are 25% in r²SCAN+rVV10, 26% in PBEsol and 19% in RPBE.", "Against 26 measured adsorption energies of metal atoms, nearly all on metals, r²SCAN+rVV10's median error is 26% (0.53 eV; always guessing the measured median gives 15%), and it binds too strongly in 21. That misses our mark of 10%.", "A harder search from other starts, begun on another potential, was made for 24 random cases of this sort. It changed none of 31 barriers by over 0.03 eV, and 2 more had a value in only one of the searches. Rearranged structures are only met by chance, and it met one over 0.1 eV below the usual search's lowest in 1 of those cases. In one its lowest site was 1.6 eV (20%) higher.", "In 15 random cases on flat metals, two more layers with a finer k-mesh and more vacuum changed barriers by a mean of 0.01 eV (2% of their mean size) and at most 0.03 eV, and adsorption energies by a mean of 0.04 eV (1% or less of their mean size) and at most 0.14 eV. In 1 case the larger cell gave no barrier. In one more the two cells' lowest sites were unlike structures, 2.8 eV apart.", "In 11 random cases on flat metals, a wider cell changed barriers by a mean of 0.01 eV (3% of their mean size) and at most 0.07 eV, and adsorption energies by a mean of 0.04 eV (1% of their mean size) and at most 0.11 eV. In one more the two cells' lowest sites were unlike structures, 1.1 eV apart."], "meanings": "An adsorption energy is from the clean slab and the free atom, and is negative where the atom binds. A barrier for hopping is the highest saddle on the lowest route that was found from the adatom's lowest site to a copy of it, less that site's energy. A structure counts as rearranged, and not as a site, if an atom of the slab has left its place, or if the adatom lies over 2 Å below where it would touch the slab from above (by covalent radii). In an exchange the adatom takes a surface atom's place, and that atom becomes the adatom. Its barrier also counts from the lowest site.", "doubts": ["Some of these results are doubtful; see the notes after them."], "energies_eV": {"barrier for hopping, in the easiest direction": {"PBEsol": 0.84, "r²SCAN+rVV10": 0.701, "RPBE": 0.619}, "barrier for exchange with a surface atom": {"PBEsol": 0.873, "r²SCAN+rVV10": 0.988, "RPBE": 0.718}, "adsorption energy": {"PBEsol": -4.067, "r²SCAN+rVV10": -3.431, "RPBE": -2.839}}, "agreement_between_methods": ["The barrier for hopping spans 0.221 eV among these 3 methods, or 31% of their mean size.", "The adsorption energy spans 1.228 eV among these 3 methods, or 36% of their mean size.", "Of the easiest hop and exchange, the easiest hop is lower in PBEsol, r²SCAN+rVV10 and RPBE.", "They agree on the sign of each energy that more than one of them gives."], "rates_per_second": {"about": "At 25, 100, 250 and 400 °C, for crossing one copy of that saddle from the site that its barrier counts from, by transition-state theory with no tunnelling or recrossing. Every method takes PBEsol's prefactors, which treat the adatom alone, on a held slab, as a quantum harmonic oscillator. The prefactors haven't been checked against measurements, and an error of 0.1 eV in a barrier changes a rate 49-fold at 25 °C and 5.6-fold at 400 °C.", "hopping, in the easiest direction": {"prefactor": "4.6e12, 4.6e12, 4.6e12, 4.5e12 (from vibrations of 4.6, 4.6 and 5.7 THz at the site, and 4.3 and 6.1 THz across the saddle)", "PBEsol": "2.9e-2, 2.1e1, 3.7e4, 2.3e6", "r²SCAN+rVV10": "6.5e0, 1.6e3, 8.0e5, 2.6e7", "RPBE": "1.6e2, 2.0e4, 5.0e6, 1.1e8", "fastest_over_slowest": "5.4e3, 9.7e2, 1.3e2, 45"}, "exchange with a surface atom": {"prefactor": "4.6e12, 4.6e12, 4.6e12, 4.5e12 (assumed to be that for hopping in the easiest direction, so these rates may be tenfold off or more)", "PBEsol": "8.1e-3, 7.4e0, 1.8e4, 1.3e6", "r²SCAN+rVV10": "9.2e-5, 2.1e-1, 1.4e3, 1.8e5", "RPBE": "3.4e0, 9.2e2, 5.5e5, 1.9e7", "fastest_over_slowest": "3.7e4, 4.4e3, 4.0e2, 1.1e2"}}, "routes_in_PBEsol": {"barrier for hopping, in the easiest direction": "Routes of this height span the whole plane. On the corrected potential one of them has 4 moves, of 2.5, 2.5, 2.5 and 2.5 Å, and advances by (5.0, 5.0) Å.", "barrier for exchange with a surface atom": "On the corrected potential the Cu atom that is pushed out ends 3.4 Å from where the adatom was."}, "sites_and_saddles_in_PBEsol": {"lowest site": {"place": "a fourfold hollow", "nearest_neighbours_A": "1 Mn at 2.22, 3 Cu at 2.35", "height_over_the_clean_slab's_outermost_atom_A": 1.32, "most_displaced_atom_of_the_slab": "Cu, by 0.08 Å", "adatom's_Bader_charge_e": -0.06, "adatom's_Hirshfeld_moment_muB_along_the_top_layer's": -1.81, "change_in_the_work_function_eV": -0.12, "atoms_around_the_adatom_A": "Co 0.00 0.00 0.00; Mn -1.25 -1.25 -1.33; Cu 1.30 -1.30 -1.46; Cu -1.30 1.30 -1.46; Cu 1.31 1.31 -1.46; Cu 0.01 0.01 -3.22; Cu 0.01 -2.50 -3.24; Cu -2.50 0.01 -3.24; Cu 2.53 0.00 -3.23; Cu 0.00 2.53 -3.23"}, "saddle of the hop": {"energy_over_the_lowest_site_eV": 0.84, "place": "a bridge", "nearest_neighbours_A": "1 Cu at 2.24, 1 Cu at 2.28", "height_over_the_clean_slab's_outermost_atom_A": 1.55, "most_displaced_atom_of_the_slab": "Cu, by 0.15 Å", "adatom's_Bader_charge_e": 0.03, "adatom's_Hirshfeld_moment_muB_along_the_top_layer's": 2.01, "change_in_the_work_function_eV": -0.22, "adatom's_rough_share_of_the_motion_along_the_path": 0.91, "atoms_around_the_adatom_A": "Co 0.00 0.00 0.00; Cu -0.03 -1.26 -1.85; Cu -0.03 1.44 -1.76; Mn 2.42 -1.13 -1.46; Mn -2.45 -1.11 -1.45; Cu 2.45 1.37 -1.68; Cu -2.51 1.38 -1.69; Cu 1.24 0.11 -3.49; Cu -1.30 0.11 -3.49; Cu -0.03 -3.70 -1.73"}, "saddle of the exchange": {"energy_over_the_lowest_site_eV": 0.873, "nearest_neighbours_A": "2 Cu at 2.24, 1 Cu at 2.26, 1 Mn at 2.31, 1 Cu at 2.48", "height_over_the_clean_slab's_outermost_atom_A": 0.58, "most_displaced_atom_of_the_slab": "Cu, by 1.32 Å, with its neighbours 1 Co at 2.26, 2 Cu at 2.27, 1 Mn at 2.56, 1 Cu at 2.59 Å", "adatom's_Bader_charge_e": -0.07, "adatom's_Hirshfeld_moment_muB_along_the_top_layer's": -1.62, "change_in_the_work_function_eV": 0.11, "adatom's_rough_share_of_the_motion_along_the_path": 0.45, "atoms_around_the_adatom_A": "Co 0.00 0.00 0.00; Cu 1.87 -0.98 -0.77; Cu -0.98 1.87 -0.77; Cu -1.60 -1.60 0.06; Mn 1.59 1.59 -0.54; Cu 0.37 0.37 -2.42; Cu 0.40 -2.12 -2.42; Cu -2.12 0.40 -2.42; Cu -3.54 -0.79 -0.79; Cu -0.79 -3.54 -0.79; Cu -2.10 -2.10 -2.43; Cu 2.89 0.39 -2.52; Cu 0.39 2.89 -2.52; Mn 1.69 -3.45 -0.58; Mn -3.45 1.69 -0.58"}, "end of the exchange": {"nearest_neighbours_A": "1 Cu at 2.33, 1 Cu at 2.44, 4 Cu at 2.47, 1 Cu at 2.49, 2 Cu at 2.54", "height_over_the_clean_slab's_outermost_atom_A": -0.24, "most_displaced_atom_of_the_slab": "Cu, by 2.25 Å, with its neighbours 1 Co at 2.33, 1 Cu at 2.41, 1 Cu at 2.42, 1 Mn at 2.48 Å", "place": "in the place of the atom that it pushed out", "adatom's_Bader_charge_e": 0.05, "adatom's_Hirshfeld_moment_muB_along_the_top_layer's": -1.4, "change_in_the_work_function_eV": -0.09, "atoms_around_the_adatom_A": "Co 0.00 0.00 0.00; Cu -1.13 -1.13 1.70; Cu 1.24 1.24 -1.71; Cu -1.30 1.23 -1.69; Cu 2.47 -0.03 0.03; Cu -0.03 2.47 0.03; Cu 1.23 -1.30 -1.69; Cu -1.29 -1.29 -1.70; Cu -2.54 -0.02 0.08; Cu -0.02 -2.54 0.08; Cu -0.03 -0.03 -3.48; Mn 2.46 2.46 0.24; Mn -2.55 2.49 0.24; Mn 2.49 -2.55 0.24; Mn -2.55 -2.55 0.24"}, "other site 1": {"energy_over_the_lowest_site_eV": 0.0, "place": "a fourfold hollow", "nearest_neighbours_A": "1 Mn at 2.22, 3 Cu at 2.35", "height_over_the_clean_slab's_outermost_atom_A": 1.32, "most_displaced_atom_of_the_slab": "Cu, by 0.08 Å", "adatom's_Bader_charge_e": -0.06, "adatom's_Hirshfeld_moment_muB_along_the_top_layer's": -1.81, "change_in_the_work_function_eV": -0.12, "atoms_around_the_adatom_A": "Co 0.00 0.00 0.00; Mn 1.25 1.25 -1.33; Cu 1.30 -1.30 -1.47; Cu -1.30 1.30 -1.47; Cu -1.31 -1.31 -1.46; Cu -0.01 -0.01 -3.22; Cu 2.50 -0.01 -3.24; Cu -0.01 2.50 -3.24; Cu 0.00 -2.53 -3.23; Cu -2.53 0.00 -3.23"}}, "in_the_other_searches": {"r²SCAN+rVV10": {"lowest site": {"place": "0.2 Å from a fourfold hollow", "nearest_neighbours_A": "1 Cu at 2.37, 1 Cu at 2.41, 1 Cu at 2.42, 1 Mn at 2.53", "size_of_the_adatom's_moment_muB": 2.2}, "saddle of the easiest hop": {"place": "0.5 Å from a bridge", "nearest_neighbours_A": "1 Cu at 2.26, 1 Mn at 2.50", "size_of_the_adatom's_moment_muB": 2.25}}, "RPBE": {"lowest site": {"place": "a fourfold hollow", "nearest_neighbours_A": "1 Mn at 2.35, 1 Cu at 2.42, 2 Cu at 2.44", "size_of_the_adatom's_moment_muB": 1.98}, "saddle of the easiest hop": {"place": "a bridge", "nearest_neighbours_A": "1 Mn at 2.21, 1 Cu at 2.36", "size_of_the_adatom's_moment_muB": 2.04}}}, "clean_surface": {"work_function_eV": {"PBEsol": 4.43, "r²SCAN+rVV10": 4.37, "RPBE": 4.09}, "top_layer's_d_band_centre_from_the_Fermi_level_eV": {"PBEsol": {"Cu": -2.59, "Mn": -0.94}}, "largest_Hirshfeld_moment_of_an_atom_muB": {"PBEsol": 4.04, "r²SCAN+rVV10": 4.39, "RPBE": 4.22}}, "free_atom": {"moment_muB": {"PBEsol": 3.0, "r²SCAN+rVV10": 3.0, "RPBE": 3.0}}, "notes_on_the_results": {"doubts": ["PBEsol converged on a lower saddle than the one given, which the search's last paths don't include, so it may have missed a lower route.", "The separate search in r²SCAN+rVV10 and RPBE gave a lower barrier for hopping in the easiest direction. Its saddle isn't quite PBEsol's, so the difference may be a missed path's, and not the functional's."]}, "run_times": ["r²SCAN+rVV10 relaxation of a bulk metal in the DFT code (1 atoms): 8 s on 8 vCPUs (AMD EPYC).", "r²SCAN+rVV10 relaxation of a clean slab (80 atoms): 1,376 s on 16 vCPUs (AMD EPYC).", "PBEsol relaxation of a bulk metal in the DFT code (1 atoms): 7 s on 8 vCPUs (AMD EPYC).", "PBEsol relaxation of a clean slab, 2 runs (80 atoms): 37 to 671 s each on 16 vCPUs (AMD EPYC).", "search for sites and paths on the learned potential PET-OMat-S v1.0.0 (81 atoms): 309 s on 8 vCPUs (AMD EPYC).", "PBEsol single points that steer the search in the DFT code, 12 runs (81 atoms): 247 to 1,316 s each on 16 vCPUs (AMD EPYC, AMD EPYC 9755, Intel Xeon, Intel Xeon 6975P-C).", "search for sites and paths on the learned potential PET-OMat-S v1.0.0, corrected to the DFT points so far, 16 runs (81 atoms): 193 to 413 s each on 8 vCPUs (AMD EPYC).", "PBEsol points that settle a minimum, and its search for lower states, in the DFT code, 3 runs (81 atoms): 914 to 1,470 s each on 16 vCPUs (AMD EPYC, Intel Xeon 6975P-C).", "PBEsol points that settle a saddle, and its search for lower states, in the DFT code, 5 runs (81 atoms): 1,059 to 2,030 s each on 16 vCPUs (AMD EPYC, Intel Xeon).", "PBEsol single point of a clean slab, with the search for lower states, in the DFT code (80 atoms): 556 s on 16 vCPUs (AMD EPYC).", "PBEsol states of a free atom in the DFT code (1 atoms): 26 s on 8 vCPUs (AMD EPYC).", "PBEsol single points for the adatom's vibrations in the DFT code, 2 runs (81 atoms): 596 to 758 s each on 16 vCPUs (Intel Xeon 6975P-C).", "r²SCAN+rVV10 single point of a clean slab, with the search for lower states, in the DFT code (80 atoms): 1,025 s on 16 vCPUs (AMD EPYC).", "r²SCAN+rVV10 states of a free atom in the DFT code (1 atoms): 152 s on 8 vCPUs (AMD EPYC).", "r²SCAN+rVV10 points that settle a minimum, and its search for lower states, in the DFT code, 3 runs (81 atoms): 3,739 to 5,117 s each on 16 vCPUs (AMD EPYC, Intel Xeon, Intel Xeon 6975P-C).", "r²SCAN+rVV10 points that settle a saddle, and its search for lower states, in the DFT code, 3 runs (81 atoms): 3,195 to 8,030 s each on 16 vCPUs (AMD EPYC, Intel Xeon).", "r²SCAN+rVV10 single points that steer the search in the DFT code, 7 runs (81 atoms): 1,091 to 4,552 s each on 16 vCPUs (AMD EPYC, Intel Xeon).", "RPBE relaxation of a bulk metal in the DFT code (1 atoms): 6 s on 8 vCPUs (AMD EPYC).", "RPBE relaxation of a clean slab, 2 runs (80 atoms): 56 to 525 s each on 16 vCPUs (AMD EPYC).", "RPBE single point of a clean slab, with the search for lower states, in the DFT code (80 atoms): 619 s on 16 vCPUs (AMD EPYC).", "RPBE states of a free atom in the DFT code (1 atoms): 30 s on 8 vCPUs (AMD EPYC).", "RPBE points that settle a minimum, and its search for lower states, in the DFT code, 3 runs (81 atoms): 1,927 to 2,965 s each on 16 vCPUs (Intel Xeon).", "RPBE points that settle a saddle, and its search for lower states, in the DFT code, 5 runs (81 atoms): 1,684 to 3,320 s each on 16 vCPUs (AMD EPYC, AMD EPYC 9755, Intel Xeon).", "RPBE single points that steer the search in the DFT code, 6 runs (81 atoms): 327 to 1,159 s each on 16 vCPUs (AMD EPYC, AMD EPYC 9755, Intel Xeon, Intel Xeon 6975P-C).", "RPBE points that settle a minimum, and its search for lower states, in the DFT code (81 atoms): 57 s on one H100."]}